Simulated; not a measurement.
{"formula": "GdYZn2As2O2", "space_group": "P4mm", "property": "refractive index and optical absorption", "method": {"name": "r²SCAN by independent particles, moved to HSE06's gap, without excitons, local fields, phonons or spin–orbit coupling", "program": "dft", "known_error": "We have no test on magnets, and in our tests on 54 other crystals with direct gaps over 1.2 eV, it missed the refractive index measured below the gap by 3% on average."}, "notes": ["In a magnet one shift for all transitions is crude, and those within an ion's own shell, which colour many such crystals, are missing. r²SCAN misplaces the f levels of Gd, so the transitions from or to them are unreliable.", "The onsets share the error of HSE06's gap. In our tests on 150 semiconductors to which it gave 1 to 4 eV, HSE06 missed the measured gap by 0.3 eV on average, and was up to about 1 eV too narrow in ionic ones.", "The remaining notes are on the crystal's structure and ground state.", "The gap in r²SCAN is typically 20 to 30% too narrow, by our tests.", "r²SCAN can choose the wrong magnetic order, or give one to a crystal that really has none."], "caution": "Some of these results are doubtful; see the notes after them.", "structure": {"cell": {"a": 3.953, "c": 8.9}, "sites": [["Gd", "1a", 0, 0, 0], ["Y", "1b", 0.5, 0.5, 0.2479], ["Zn", "2c", 0.5, 0, 0.6257], ["As", "1a", 0, 0, 0.4467], ["As", "1b", 0.5, 0.5, 0.8051], ["O", "2c", 0.5, 0, 0.128]], "relaxed_in": "r²SCAN", "starting_structure": "a calculated one from the Open Quantum Materials Database"}, "values": {"refractive_index_at_long_wavelengths": 3.02, "electronic_permittivity": 9.1, "refractive_index_at_589_nm": 3.41, "refractive_index_at_589_nm_by_polarisation": {"across c": 3.52, "along c": 3.18}, "birefringence_at_long_wavelengths": 0.172, "birefringence_at_589_nm": 0.336, "abbe_number": null, "onset_of_direct_absorption_at_1_per_μm_eV": 2.33, "onset_above_band_gap_eV": 0.55, "onset_of_direct_absorption_at_10_per_μm_eV": 2.72, "direct_absorption_at_589_nm_per_μm": 0.21, "efficiency_of_an_ideal_solar_cell_0.5_μm_thick_by_direct_absorption_percent": 13.6}, "ground_state": {"method": "r²SCAN", "program": "dft", "energy_above_hull_meV_per_atom": 1, "magnetic_order": "antiferromagnetic"}, "notes_on_the_results": {"notes": ["Every transition is moved up by 0.29 eV, which makes the least direct gap 1.78 eV, as in HSE06. That is also its band gap.", "The transition across r²SCAN's least direct gap is weak: its Kane energy 2|p|²/m is 0.03 eV, as a mean over polarisations (0.04 across c and 0.00 along c). That is summed over the 2 transitions within about 0.03 eV of the lowest. The first transition at that point whose mean Kane energy is 1 eV or more lies 0.71 eV higher.", "Direct absorption that is under 1 per μm, but can still matter in a thick piece, begins at the least direct gap of 1.78 eV.", "Some polarisation reaches 1 per μm at 2.26 eV, and at 2.59 eV all of them do, a spread of 0.33 eV. By axis, it is first reached at 2.26 eV across c and 2.59 eV along c.", "Up to 9 eV, the mean ε₂, smoothed by 0.1 eV, has a peak of 21 at 4.5 eV.", "Light of 589 nm lies above the direct gap, so the index there is the real part of a complex one, which we haven't tested and which can change fast with the wavelength. The mean index rises by 0.4264 from 656 to 486 nm, for an Abbe number of 5.7, which doesn't count, since the crystal absorbs at or near those wavelengths.", "Sunlight (AM1.5G) offers 20.2 mA/cm² above the band gap of 1.78 eV, of which a film 500 nm thick on a mirror, with no reflection at its front, absorbs 10.1. With only the radiative loss of a perfect absorber with that gap, a film's efficiency would be 13.6%."]}, "run_times": {"this_property": ["HSE06 single point with band energies (16 atoms, 32 k-points, bands at 1 k-point, spin-polarised): 75 s on 16 vCPUs (Intel Xeon).", "PBEsol+U single point (16 atoms, 8 k-points, spin-polarised): 6 s on 4 vCPUs (AMD EPYC).", "HSE06 single point (16 atoms, 32 k-points, spin-polarised): 70 s on 16 vCPUs (Intel Xeon).", "r²SCAN single point with independent-particle optics (16 atoms, 150 k-points, 75-point k-mesh for the optics, 185 bands, k·p interpolation between the k-points, spin-polarised): 4.5 min on 4 vCPUs (Intel Xeon).", "r²SCAN single point with independent-particle optics (16 atoms, 150 k-points, 1 k-point for the optics, 56 empty bands, spin-polarised): 5.4 min on 4 vCPUs (Intel Xeon).", "Together these used 79 vCPU-minutes."]}}